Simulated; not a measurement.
{"formula": "Ca7In3O2", "space_group": "Cmmm", "property": "surface energy and work function", "of": {"face": "(1 1 0)", "terminations": ["Ca, with CaO at 0.48 Å, Ca at 0.94 Å and In at 1.38 Å beneath it as cut", "CaO, with Ca at 0.46 Å and In at 0.90 Å beneath it as cut"]}, "method": {"name": "r²SCAN on a slab", "program": "dft", "known_error": "In our r²SCAN tests on four faces of Fe and Ni, work functions were 0.25 to 1.0 eV too low, and Fe's mean surface energy matched measurement; other magnets' are untested."}, "notes": ["The slab was started in the crystal's magnetic order, and no other was tried at the face.", "The surface stress is rough: in our test on one face of a metal, it went from 0.8 to 1.9 N/m with the mesh and the thickness.", "The cut breaks 16.6 Ca–In (3.39 to 3.49 Å), 5.0 Ca–O (2.40 to 2.45 Å) and 1.7 In–In (3.16 Å) bonds per nm², for the two new faces together.", "The slab's two sides differ, so its energy and stress are their means, and any pair of numbers is in the order of the terminations.", "The slab is bare and stoichiometric. A learned potential (PET-OMat) chose its cut and starting positions, from which r²SCAN relaxed it, with its middle held. A reconstruction may have been missed, and no other thickness was tried."], "caution": "The crystal's structure or ground state is in some doubt; see the notes after the results.", "structure": {"cell": {"a": 4.791, "b": 23.877, "c": 4.947}, "sites": [["Ca", "2a", 0, 0, 0], ["Ca", "4i", 0, 0.2003, 0], ["Ca", "4i", 0, 0.4001, 0], ["Ca", "4j", 0, 0.1004, 0.5], ["In", "2c", 0.5, 0, 0.5], ["In", "4j", 0, 0.2931, 0.5], ["O", "4i", 0, 0.1027, 0]], "relaxed_in": "r²SCAN", "starting_structure": "a guess, made by putting other elements into another crystal's structure, and relaxing or resizing it with learned potentials", "slab": {"atoms": 36, "thickness_A": 14.1, "surface_cell": {"a": 4.95, "b": 12.18, "gamma": 90.0}}}, "values": {"mean_surface_energy_J_per_m2": 0.85, "work_function_eV": [2.62, 2.56], "mean_tensile_surface_stress_averaged_over_directions_N_per_m": 0.9, "outer_atoms_move_out_from_slab_middle_A": [{"Ca": -0.07}, {"O": -0.15, "Ca": -0.08}]}, "ground_state": {"method": "r²SCAN", "program": "dft", "energy_above_hull_meV_per_atom": 0, "magnetic_order": "ferromagnetic", "kind_of_order_is_decided_in_this_method": false}, "notes_on_the_results": {"notes": ["Another cut of this face gives 0.85 J/m².", "The remaining notes are on the crystal's structure and ground state.", "The magnetic order is undecided, since no order with opposed spins was tried. DFT often gives a metal weak moments that the real one lacks, so this one's may not be real."]}, "run_times": {"this_property": ["The learned potential PET-OMat, first guess at the structure, which DFT may not use (12 atoms): 8 s on 4 vCPUs (AMD EPYC).", "The learned potential PET-OMat, screening and relaxations of candidate slabs, 3 runs (at most 96 atoms): from 46 s (1 face) to 6.2 min (15 faces) on 16 vCPUs, summing to 8.1 min.", "r²SCAN relaxation in a fixed cell, 4 runs (spin-polarised, cell with vacuum): from 40 s (12 atoms, 64 k-points, 5 steps) to 5.5 min (72 atoms, 12 k-points, 5 steps) on 16 vCPUs (AMD EPYC), summing to 15 min.", "r²SCAN single point, 12 runs (spin-polarised): from 46 s (12 atoms, 132 k-points, cell with vacuum) to 7.0 min (72 atoms, 30 k-points, cell with vacuum) on 16 vCPUs (AMD EPYC), summing to 28 min.", "Together these used 14 vCPU-hours.", "These runs were for 4 cuts of its faces together."]}}